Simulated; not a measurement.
{"material": "amorphous Si₆₂Al₃₈ oxynitride with 43% N", "nominal_atomic_percent": {"Al": 15.26, "N": 25.73, "O": 34.11, "Si": 24.9}, "how_its_cells_were_made": "The learned potential PET-MAD-S 1.6 cooled 6 melts of about 97 atoms (starting temperature 4000 to 4300 K) at 87 to 94 K/ps, with its pressure corrected to DFT's, to 45% of their starting temperature, and then to 300 K in a few ps. VASP, in r²SCAN+rVV10 without spin, then relaxed each glass's atoms and volume at 0 K. Springs kept the hot anions from pairing. So fast a quench leaves more disorder than a real glass has, and the composition may really crystallise or unmix.", "cell": "Number 1 of 6. One cell's values scatter about the glass's.", "atoms_in_the_cell": {"Al": 15, "N": 25, "O": 33, "Si": 24}, "structure": {"method": "A learned potential's quench, last relaxed in r²SCAN+rVV10 by our DFT code.", "cubic_cell_side_angstrom": 10.407, "positions_angstrom": {"Al": [[7.33, 5.79, 2.09], [2.51, 8.16, 7.96], [4.14, 3.96, 5.82], [2.05, 7.86, 3.48], [5.18, 2.31, 0.36], [6.93, 2.99, 5.83], [8.96, 4.6, 10.13], [8.47, 0.12, 2.82], [1.23, 5.85, 1.18], [10.03, 9.94, 10.4], [7.71, 9.64, 8.98], [9.66, 7.96, 1.9], [4.48, 6.44, 1.53], [6.27, 4.71, 9.55], [9.93, 7.22, 9.09]], "N": [[2.13, 9.69, 7.07], [3.76, 6.87, 8.17], [9.33, 2.98, 4.51], [0.06, 8.22, 5.91], [7.7, 4.67, 5.9], [8.83, 6.76, 7.61], [4.65, 5.71, 5.73], [7.94, 7.52, 2.28], [8.25, 4.61, 3.08], [6.7, 10.12, 2.63], [3.08, 3.54, 7.2], [3.76, 1.05, 8.43], [8.56, 1.77, 2.14], [8.08, 1.75, 6.52], [6.18, 10.28, 5.3], [4.18, 3.07, 1.66], [3.68, 4.13, 4.08], [2.78, 6.88, 0.55], [3.09, 9.34, 9.53], [8.25, 9.53, 7.23], [9.61, 2.93, 10.38], [2.16, 6.76, 4.99], [6.32, 2.53, 3.83], [1.8, 9.6, 4.18], [0.74, 0.64, 9.33]], "O": [[3.53, 6.73, 3.03], [5.97, 9.65, 8.97], [4.78, 5.5, 10.3], [5.13, 3.23, 9.15], [4.85, 0.64, 0.44], [8.4, 0.53, 10.1], [2.23, 4.94, 9.3], [1.0, 5.37, 6.91], [0.66, 3.18, 8.27], [0.4, 0.83, 5.91], [1.08, 7.47, 8.51], [5.67, 8.01, 3.84], [0.71, 7.08, 2.44], [2.03, 1.54, 2.5], [6.19, 5.79, 7.94], [7.97, 4.39, 8.63], [4.19, 0.57, 3.56], [2.8, 9.26, 1.95], [5.32, 2.78, 6.57], [9.64, 9.71, 1.84], [10.14, 5.94, 0.03], [8.74, 0.28, 4.62], [1.68, 4.34, 1.89], [9.99, 5.82, 4.86], [7.75, 7.89, 5.31], [8.96, 8.58, 9.73], [0.78, 8.62, 0.4], [2.01, 2.56, 0.1], [7.45, 5.31, 0.39], [6.89, 2.73, 0.33], [5.48, 7.85, 1.3], [5.62, 5.2, 2.45], [5.47, 8.07, 6.58]], "Si": [[2.39, 8.57, 0.5], [3.51, 5.87, 4.46], [4.25, 2.57, 7.91], [4.98, 6.62, 7.08], [7.64, 0.19, 6.1], [6.48, 8.43, 2.43], [2.68, 0.16, 3.08], [4.59, 10.29, 9.47], [8.32, 1.97, 0.5], [8.86, 8.1, 6.51], [4.93, 3.74, 3.01], [8.12, 2.93, 3.21], [9.46, 1.61, 5.48], [5.8, 0.65, 3.76], [2.45, 2.92, 1.63], [8.9, 4.68, 4.67], [6.24, 8.52, 5.25], [3.39, 6.04, 9.56], [1.74, 4.31, 7.86], [7.8, 5.45, 7.38], [1.09, 9.7, 5.75], [0.61, 2.32, 9.66], [2.21, 0.19, 8.51], [0.72, 6.55, 5.78]]}}, "density": {"method": "The volume that VASP's r²SCAN+rVV10 gave after the learned potential's quench.", "known_error": "It was 4% from the measured density (root mean square) in 45 oxide glasses and dense films.", "g_per_cm3": 2.88}, "thermal_conductivity": {"method": "Calculated by the harmonic theory of Allen and Feldman, in r²SCAN+rVV10 without spin, by our plane-wave PAW DFT code. That relaxed the cell's atoms again at its volume, to 0.003 eV/Å, and found its force constants by perturbation theory, at 500 eV and Γ. They were interpolated to 4×4×4 wavevectors, with the long-ranged forces of the Born charges. A mode's diffusivity sums its couplings to the others by the heat flux, and we gave that sum's delta function a Gaussian's standard deviation of 1.7 meV, which is four spacings of the lower half of the modes. The modes have Bose–Einstein statistics, and the structure is frozen at every temperature. Anharmonicity, the long free paths of sound waves, any electrons' heat and a film's interfaces are left out.", "known_error": "It usually reads low, and it failed its check on films. For about 55 bulk oxide glasses at room temperature, it gave a median 0.8 of the measured value, and 0.65 to 1.1 for eight in ten. About a quarter of those were measured as diffusivities, which we multiplied by our own heat capacities. For 19 oxide and nitride films the median was 0.8 too, but that range was 0.5 to 1.6, and it predicted the changes between one laboratory's films no better than assuming none. In–Zn and In–Ga–Zn oxides read 0.45 to 0.75, and no oxide of Hf or Zr could be checked. Other temperatures are nearly unchecked, and the cold values can be much lower still, as Si₃N₄'s was at 100 K.", "cautions": ["Some of these results are doubtful; see the notes after them."], "at_300_k_w_per_m_k": 1.25, "along_x_y_and_z_at_300_k_w_per_m_k": [1.24, 1.36, 1.15], "by_temperature_w_per_m_k": {"100 K": 0.485, "150 K": 0.764, "200 K": 0.975, "250 K": 1.13, "300 K": 1.25, "400 K": 1.41, "500 K": 1.5, "600 K": 1.56}, "notes_on_the_results": {"cautions": ["In this cell, halving or doubling the Gaussian changes the value at 100 K by 10%."]}}, "dielectric_response": {"method": "Perturbation theory in r²SCAN+rVV10 by our DFT code, on a shifted 2×2×2 mesh, with the ions' part from the harmonic modes at Γ. One soft mode can dominate that part in a cell.", "known_error": "These weren't themselves checked against measurements. In 356 oxide cells both constants were a median 2% above those of a method in VASP, whose static constant erred by about 25% against measured oxides. That one was 1.6 to 1.8 times too high for five of nine films with much La or Zr, and only 0.4 to 0.6 of the four highest measured constants, those of Nb₂O₅, SrTa₂O₆, LaLuO₃ and a bismuth borate.", "electronic_dielectric_constant": 3.15, "static_dielectric_constant": 7.2, "mean_born_charges_e": {"Al": 2.77, "N": -2.2, "O": -1.91, "Si": 3.18}}, "run_times": ["r²SCAN+rVV10 relaxation, perturbation theory with a field and Allen–Feldman sums in our DFT code (97 atoms): 307 s on 16 vCPUs (AMD EPYC)."]}